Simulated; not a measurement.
{"formula": "HgF2", "space_group": "Fm-3m", "property": "lattice thermal conductivity", "of": {"temperature_K": 300}, "method": {"name": "the phonons' Boltzmann equation with three-phonon, four-phonon and isotope scattering, and wave-like tunnelling between branches, on forces from r²SCAN", "program": "The DFT code, phono3py 4.13 and FourPhonon 1.3, with our own scripts for the force constants", "known_error": "In our tests near 300 K, some in PBEsol, crystals that were too anharmonic for this method or had imaginary modes came out at 0.3 to 4 times the measured value."}, "notes": ["Wavevectors q are in the reciprocal axes of the conventional cell.", "The values leave out spin–orbit coupling.", "The remaining notes are on the crystal's structure and ground state.", "The gap of a halide in r²SCAN is typically 25 to 35% too narrow, by our tests.", "With spin–orbit coupling a gap in r²SCAN is usually too narrow, so it needn't be nearer the real one than the gap without."], "caution": "Some of these results are doubtful; see the notes after them.", "values": {"conductivity_W_per_m_K": null}, "structure": {"cell": {"a": 5.547}, "sites": [["Hg", "4a", 0, 0, 0], ["F", "8c", 0.25, 0.25, 0.25]], "relaxed_in": "r²SCAN", "starting_structure": "a measured one from the Crystallography Open Database"}, "ground_state": {"method": "r²SCAN", "program": "dft", "energy_above_hull_meV_per_atom": 0, "magnetic_order": "none"}, "notes_on_the_results": {"notes": ["The conductivity isn't settled, since at 300 K the calculated widths of its phonons are on average 15.9% of their frequencies, counting none as over 100%, and we trust this perturbation theory only up to 8%. The fitted force constants give no imaginary phonon.", "The solution itself came to 2.14 W/(m K), as a mean over directions. That and the figures below may be far off, and count as no values. In our tests, crystals that were too anharmonic mostly came out at 0.4 to 0.9 times their measured conductivities, but CuI at 4 times. The force constants were fitted to the forces in 70 randomly displaced supercells, with Born charges found by perturbation theory with r²SCAN.", "The heat capacity is 2.69 MJ/(m³ K). In displacements as large as classical thermal motion's, the cubic forces are 26% of the harmonic ones. The strongest bonds set that figure, which says little of a loosely held atom. Over all the modes, most of which carry little heat, the phonons' widths are on average 15.9% of their frequencies. Four-phonon collisions make 17% of the scattering of those that carry the heat.", "Half of the heat is carried by phonons below 76 cm⁻¹, and nine tenths below 237, in a spectrum that reaches 373. Half is carried by free paths of over 1.4 nm, in modes that hold 12% of the heat capacity. Half is carried by phonons that are faster than 2.2 km/s, and half by those that live longer than 0.85 ps. These medians follow whichever modes still carry the heat, so more scattering can raise them.", "By frequency, in steps of 50 cm⁻¹ from zero, the shares of the heat are 32, 25, 14, 13, 7 and 7%, with 1% above 300. By branch, counted from the lowest at each wavevector, the first 6 carry 16, 27, 18, 7, 9 and 14%, and the other 3 together 9%.", "These are the 8 modes with the largest shares of the heat on this mesh of 4,913 wavevectors, each with its number of equivalent wavevectors, its frequency, speed and lifetime, and their joint share: branch 3 at q = (1/17, 1/17, 1/17), ×8, 22 cm⁻¹, 3.6 km/s, 7.3 ps, 1.6%; branch 2 at q = (3/17, 1/17, 1/17), ×24, 19 cm⁻¹, 2.1 km/s, 9.5 ps, 1.5%; branch 1 at q = (1/17, 1/17, 1/17), ×8, 11 cm⁻¹, 1.8 km/s, 27 ps, 1.5%; branch 2 at q = (1/17, 1/17, 1/17), ×8, 11 cm⁻¹, 1.8 km/s, 27 ps, 1.5%; branch 3 at q = (2/17, 0, 0), ×6, 29 cm⁻¹, 4.0 km/s, 7.7 ps, 1.5%; branch 3 at q = (3/17, 1/17, 1/17), ×24, 45 cm⁻¹, 3.7 km/s, 2.6 ps, 1.4%; branch 2 at q = (2/17, 2/17, 0), ×12, 21 cm⁻¹, 1.9 km/s, 17 ps, 1.3%; branch 2 at q = (4/17, 2/17, 0), ×24, 27 cm⁻¹, 2.2 km/s, 6.7 ps, 1.0%. The modes nearest Γ also stand for the longer waves that the mesh misses, so their shares, and those of the lowest frequencies, depend on the mesh. The four-phonon rates are sampled at random, so the lifetime and share of a mode that is scattered mostly that way can be far off.", "It would be 18% higher without four-phonon scattering, the same with one isotope of each element, and 2% lower by relaxation times, which treat every collision as resisting the flow. Tunnelling between modes gives 22% of it, or 0.47 W/(m K), which is left out of the shares of the heat above. Our own correction for the longest sound waves, which phono3py's mesh samples poorly, gives 3% of the conductivity. In grains of 100 nm, whose walls scatter every phonon, it is 2.04 W/(m K), or 95% as much. That includes 0.47 W/(m K) of tunnelling, which was calculated again with the walls' scattering added to the modes' widths. Of the heat in those grains, tunnelling aside, half is carried below 82 cm⁻¹ and nine tenths below 241, and the lowest three branches carry 60%. Tunnelling isn't calculated again for the mean values without four-phonon scattering and with one isotope of each element, but is held at 0.47 W/(m K).", "By the fitted force constants, the lowest optical mode at Γ is 192 cm⁻¹, with 84% of its kinetic energy on F and 16% on Hg; and the lowest mode of the waves that double the cell, at L, is 57 cm⁻¹, moving the atoms mostly across the wavevector, with 95% of its kinetic energy on Hg. A mode can be low because its atoms are heavy, so these shares needn't show which atom is held most loosely.", "At 300 K its phonons are strongly damped. Heat then also shifts their frequencies, which is left out, and can change the value by a third or more.", "A separate calculation of its harmonic spectrum, by frozen waves, found no imaginary mode at its own wavevectors."]}, "run_times": {"this_property": ["Drawing of randomly displaced supercells: 1 s on 4 vCPUs (AMD EPYC).", "r²SCAN single point, 68 runs: from 9 s (21 atoms, 18 k-points) to 27 s (30 atoms, 20 k-points) on 4 vCPUs (AMD EPYC), summing to 20 min.", "r²SCAN single point, 6 runs (30 atoms): from 9 s (30 k-points) to 14 s (36 k-points) on 16 vCPUs (AMD EPYC), summing to 69 s.", "r²SCAN DFPT permittivity and Born charges with their ground state (3 atoms, 8×8×8 k-mesh, further k-points of its own for the field's response): 15 s on 4 vCPUs (AMD EPYC).", "phono3py and FourPhonon, phonon Boltzmann transport with three-phonon scattering and randomly sampled four-phonon processes, after a fit of force constants to given forces (3 atoms, 4,913 three-phonon q-points): 91 s on 16 vCPUs (AMD EPYC).", "Together these used 2.1 vCPU-hours."]}}